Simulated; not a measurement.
{"formula": "Pd3Te2", "space_group": "Cmcm", "property": "dilute substitutional solute", "of": {"solute": "Sb"}, "method": {"name": "r²SCAN supercell, relaxed in a fixed cell and corrected for its strain", "program": "dft", "known_error": "In pure non-magnetic metals, plain r²SCAN missed 22 measured heats of solution by 0.13 eV on average and up to 0.5, 32 changes of volume by 0.6 Å³ and up to 3.8, with transition metals' the worst, and 18 bindings with a vacancy by 0.07 eV and up to 0.2, and all three heats at saturation were 0.3 to 0.7 eV too high; no compound was checked."}, "notes": ["One atom of Sb took the place of one of Te or Pd in a supercell of 60 atoms that repeats every 11.7 Å, and the atoms were relaxed in the fixed cell. Each of four unlike sites was calculated.", "An element's sites are numbered in the order in which the structure lists them.", "The values leave out spin–orbit coupling.", "The remaining notes are on the crystal's structure and ground state.", "A real form can lie above another if it is made at high pressure or temperature. DFT can also misrank two forms, as r²SCAN puts rutile above anatase, and hcp Co above bcc."], "values": {"replaces": "Te", "site": ["Te", "4c", 0, 0.2587, 0.25], "heat_of_solution_from_its_element_eV": -0.81, "chemical_potential_of_the_replaced_atom_for_that_heat_from_its_element_eV": -0.46, "heat_of_solution_at_saturation_eV": 0.15, "change_of_volume_Å3_per_solute_atom": -1.8}, "structure": {"cell": {"a": 3.895, "b": 12.776, "c": 7.969}, "sites": [["Pd", "4c", 0, 0.4666, 0.25], ["Pd", "8f", 0, 0.3371, 0.5684], ["Te", "4a", 0, 0, 0], ["Te", "4c", 0, 0.2587, 0.25]], "relaxed_in": "r²SCAN", "starting_structure": "a calculated one from the Materials Project"}, "ground_state": {"method": "r²SCAN", "program": "dft", "energy_above_hull_meV_per_atom": 63, "magnetic_order": "none"}, "notes_on_the_results": {"notes": ["Its heat of solution on Te2 is −0.81 eV, counted from rhombohedral Sb (space group R-3m), so dissolving it gives off heat. That is for the growth of the host that favours the solute most, with a chemical potential, counted from the element at 0 K, of −0.46 eV for Te, in equilibrium with solid Pd₉Te₄ from the Materials Project. The heat would be −0.60 eV on Te1, 0.98 eV on Pd1 and 1.23 eV on Pd2, in the growth that favours each. At saturation the heat on Te2 is 0.15 eV, with chemical potentials, counted from the elements at 0 K, of −0.92 eV for Sb and −0.43 eV for Te, in equilibrium with solid PdTe from the Materials Project and solid Pd₈Sb₃ from the Materials Project. The higher the heat at saturation, the less dissolves.", "With the Sb on Te2, relaxing moves the nearest atoms: 7 Pd by 0.04 Å inwards on average. The Sb stays on the site, and as nearest neighbours has 7 Pd at 2.65 to 2.68 Å. By the cell's stress and the host's bulk modulus, each atom of Sb would shrink the crystal by 1.8 Å³, or 9% of a mean atom's volume. This state has no moments, and no run started with one on the solute.", "On Te1 the Sb would change the volume by −0.6 Å³, and has 8 Pd at 2.74 to 2.84 Å. On Pd1 it would change the volume by +17.1 Å³, and has 4 Pd at 2.72 to 3.26 Å and 5 Te at 3.00 to 3.15 Å. On Pd2 it would change the volume by +17.5 Å³, and has 5 Pd at 2.80 to 2.98 Å and 5 Te at 3.04 to 3.07 Å.", "No site between the atoms was calculated. Each cell was relaxed again after the Sb had been pushed 0.3 Å off its place, so that no symmetry could hold it. That gained no more than 0.02 eV. A lower form may still have been missed. Zero-point motion and the entropy of vibrations are left out.", "The remaining notes are on the crystal's structure and ground state.", "The crystal lies 63 meV per atom above another structure of this formula, one from OQMD in space group R32."]}, "run_times": {"this_property": ["Choice of a supercell: 2 s on 16 vCPUs (AMD EPYC).", "r²SCAN single point (10 atoms, 750 k-points): 13 s on 16 vCPUs (AMD EPYC).", "r²SCAN single point, 11 runs: from 9 s (10 atoms, 750 k-points) to 9.3 min (60 atoms, 5×5×5 k-mesh) on 16 vCPUs, summing to 27 min.", "r²SCAN relaxation in a fixed cell, 12 runs (60 atoms, 16 k-points): from 41 s to 3.1 min (both of those: 5 steps) on 16 vCPUs, summing to 19 min.", "Together these used 12 vCPU-hours.", "Its runs, timed or not, include those on the perfect crystal, but not any shared ones behind its elements' energies and its competing phases."]}}